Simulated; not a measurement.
{"formula": "Ca3NCl3", "space_group": "P2_1/m", "property": "spin–orbit splittings at the band edges", "method": {"name": "r²SCAN with spin–orbit coupling", "program": "dft", "known_error": "In our tests on 11 semiconductors with no atom heavier than tellurium, r²SCAN's split-off energies were typically 5% under the measured ones (in Carrier and Wei, arXiv:cond-mat/0403409), while its gaps are usually too narrow, and its spin splittings have had only one test against measurement (Sakano et al., arXiv:1205.3005)."}, "notes": ["The bands, and so the gap, were made self-consistent with spin–orbit coupling, with no atom moved.", "The crystal has an inversion, which with time reversal keeps every level twofold, so no band's spins are split.", "The remaining notes are on the crystal's structure and ground state.", "The gap in r²SCAN is typically 20 to 30% too narrow, by our tests."], "values": {"r²SCAN_gap_without_the_coupling_eV": 2.98, "r²SCAN_gap_with_the_coupling_eV": 2.98, "valence_top_at": "Γ", "conduction_bottom_at": "Γ", "valence_spin_splitting_meV": 0, "valence_spin_splitting_coefficient_α_eV_Å": 0, "conduction_spin_splitting_meV": 0, "conduction_spin_splitting_coefficient_α_eV_Å": 0}, "structure": {"cell": {"a": 7.759, "b": 3.774, "c": 10.71, "beta": 93.7}, "sites": [["Ca", "2e", 0.0866, 0.25, 0.3935], ["Ca", "2e", 0.1353, 0.25, 0.8535], ["Ca", "2e", 0.6659, 0.25, 0.3698], ["N", "2e", 0.1272, 0.25, 0.6261], ["Cl", "2e", 0.1164, 0.25, 0.1274], ["Cl", "2e", 0.6201, 0.25, 0.1197], ["Cl", "2e", 0.6252, 0.25, 0.6243]], "relaxed_in": "r²SCAN", "starting_structure": "a calculated one from the Alexandria database"}, "ground_state": {"method": "r²SCAN", "program": "dft", "energy_above_hull_meV_per_atom": 20, "magnetic_order": "none"}, "notes_on_the_results": {"notes": ["Without the coupling, neither edge is a threefold level that lies clear of the other bands, so no split-off energy is given."]}, "run_times": {"this_property": ["r²SCAN+SOC single point with band energies (14 atoms, 30 k-points, with a search for the band edges over many further k-points): 9 s on 16 vCPUs (AMD EPYC)."]}}